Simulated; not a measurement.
{"formula": "Ac6BiO12", "space_group": "R-3", "property": "orbital make-up of the electronic states", "method": {"name": "r²SCAN, with Löwdin's projections of the states", "program": "our DFT code", "known_error": "In our tests on 61 crystals, our DFT code and VASP agreed within 0.05 eV on a centre and 1 point on a share nine times in ten, but another choice of orbitals often changes a share by 10 to 60% of itself, and typically moves a centre by 0.1 eV, or by 0.3 for an early metal's d and 0.7 for a metal's p."}, "notes": ["Our DFT code projects the states on free atoms' orbitals, made orthogonal by Löwdin's method, and our own script averages over energy, so counts and shares are approximate.", "A shell's centre is the mean energy of the middle 80% of its filled states, over all its element's atoms, and its marks are the means around their 10% and 90% points. Its count includes its share of the bonds, so a formally empty shell has one too.", "What a shell has below the lowest energy that is counted, as in the 2s bands of N, O and F, is left out, so its count can be short.", "Energies are from the Fermi level, and states are counted down to −12 eV, or −17 for Bi 6s. A shell may have gaps between its marks, so its centre is a mean and needn't be a level. Weight in a distant band can pull a mark far out, and the centre too.", "Densities of states are of both spins, and are converged to about 5%, except beside narrow peaks and in dips. Those at the Fermi level are averaged over about 0.1 eV, so beside a steep edge they take in its tail.", "The rest of the states lies in shells that aren't named, such as most elements' outer s, or in no orbital, as between the atoms. Most metals' empty p shells aren't projected on, so their neighbours' counts and shares take in part of that weight.", "The d shell of Ac is wide enough to take in part of the neighbours' states, so its weight in the filled states and at the Fermi level can be too high.", "The f shell of Ac is empty in the free atom, so its count is mixed in from other states, and its weight in the filled states and at the Fermi level depends much on the projection.", "These states are calculated without spin–orbit coupling, which would split Bi 6p.", "The remaining notes are on the crystal's structure and ground state.", "r²SCAN can give a metal moments that are too large, or that the real one lacks, and can choose the wrong order."], "caution": "The crystal's structure or ground state is in some doubt; see the notes after the results.", "values": {"filled_shells": {"Bi 6s": {"electrons_per_atom": 1.1, "centre_eV": -8.02, "lower_mark_eV": -9.6, "upper_mark_eV": -7.9}, "Bi 6p": {"electrons_per_atom": 1.1, "centre_eV": -3.37, "lower_mark_eV": -3.5, "upper_mark_eV": -2.8}, "Ac 6d": {"electrons_per_atom": 1.1, "centre_eV": -1.72, "lower_mark_eV": -3.3, "upper_mark_eV": -0.7}, "Ac 5f": {"electrons_per_atom": 0.4, "centre_eV": -1.2, "lower_mark_eV": -5.1, "upper_mark_eV": -0.3}, "O 2p": {"electrons_per_atom": 4.8, "centre_eV": -1.27, "lower_mark_eV": -3.0, "upper_mark_eV": -0.3}}, "states_at_the_fermi_level_per_eV_per_atom": 0.56, "mean_states_per_eV_per_atom_in_ranges_from_the_fermi_level": {"−1.5 to 0 eV": 1.43, "−0.3 to 0 eV": 0.92, "0 to 0.3 eV": 0.17, "0 to 1.5 eV": 0.035}, "shares_at_the_fermi_level_percent": {"O 2p": 86, "Ac 5f": 6, "Ac 6d": 2, "the rest": 6}, "states_at_the_fermi_level_per_eV_per_atom_of_its_element": {"Bi 6s": 0.001, "Bi 6p": 0.002, "Ac 6d": 0.039, "Ac 5f": 0.11, "O 2p": 0.77}}, "structure": {"cell": {"a": 10.779, "c": 10.305}, "sites": [["Bi", "3a", 0, 0, 0], ["Ac", "18f", 0.0508, 0.2575, 0.6537], ["O", "18f", 0.0391, 0.2279, 0.4047], ["O", "18f", 0.043, 0.1887, 0.8931]], "relaxed_in": "r²SCAN", "starting_structure": "a calculated one from the Alexandria database"}, "ground_state": {"method": "r²SCAN", "program": "our DFT code", "energy_above_hull_meV_per_atom": 41, "magnetic_order": "ferromagnetic"}, "notes_on_the_results": {"notes": ["Within 1.5 eV of the Fermi level the density of states, per eV and atom and averaged over about 0.1 eV, is highest (1.88) at −0.50 eV. It stays above half of that from −2.23 to −0.18 eV, which reaches beyond those 1.5 eV. Within 1.5 eV of the Fermi level it is lowest (0.000) at +1.15 eV.", "The remaining notes are on the crystal's structure and ground state.", "The ground state's Fermi level lies less than 0.1 eV below a gap of about 2.1 eV, with 1 hole between them for every 19 atoms. The crystal's carriers and moments are those of holes in its anions' p bands. A functional without exact exchange spreads such holes too far, and so can a hybrid on the same symmetric structure. A real crystal would probably trap them, on single anions or in bonds between two, and not be a magnetic metal."]}, "run_times": {"this_property": ["Our DFT code, r²SCAN single point with density of states (19 atoms, 5×5×5 k-mesh, 10×10×10 k-mesh for the density of states, spin-polarised): 2.9 min on 16 vCPUs (Intel Xeon)."]}}